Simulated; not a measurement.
{"formula": "Ti6Ru5Ir", "space_group": "Immm", "property": "Bader charges", "method": {"name": "r²SCAN, with Bader's analysis of the density", "program": "our DFT code", "known_error": "In our tests on over 100 crystals, our DFT code's and VASP's mean charges of an element differed by 0.01 e in the median, and by about 0.3 e at most, in perchlorates, where our DFT code's match a calculation with all the electrons."}, "notes": ["Sites are numbered by element in the order of the structure's list, and are given only where an element's atoms differ by 0.05 e or more.", "A Bader charge is not an oxidation state: in a salt it's usually smaller, and in an alloy it also counts how the atoms share the space.", "Our own script averages the atoms' charges, and gives any maximum of the density on a bond between two like atoms of a non-metal or metalloid to those atoms.", "Electrons between the atoms, as in an electride, count as an atom's unless the density has a maximum there.", "The values leave out spin–orbit coupling."], "values": {"mean_charges_e": {"Ti": 1.47, "Ru": -1.38, "Ir": -1.92}, "charges_of_unlike_sites_e": {"Ru1": -1.32, "Ru2": -1.46, "Ru3": -1.33}, "mean_basin_volumes_Å3": {"Ti": 9.0, "Ru": 19.4, "Ir": 22.0}}, "structure": {"cell": {"a": 4.341, "b": 6.137, "c": 13.02}, "sites": [["Ti", "4g", 0, 0.2465, 0], ["Ti", "8l", 0, 0.2517, 0.3318], ["Ru", "2b", 0, 0.5, 0.5], ["Ru", "4i", 0, 0, 0.167], ["Ru", "4j", 0.5, 0, 0.3343], ["Ir", "2c", 0.5, 0.5, 0]], "relaxed_in": "r²SCAN", "starting_structure": "a calculated one from the Alexandria database"}, "ground_state": {"method": "r²SCAN", "program": "our DFT code", "energy_above_hull_meV_per_atom": 0, "magnetic_order": "none"}, "run_times": {"this_property": ["Our DFT code, r²SCAN single point with Bader charges (12 atoms, 540 k-points): 14 s on 16 vCPUs (AMD EPYC)."]}}